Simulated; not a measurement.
{"formula": "La3RuIn", "space_group": "P-1", "property": "orbital make-up of the electronic states", "method": {"name": "r²SCAN, with Löwdin's projections of the states", "program": "our DFT code", "known_error": "In our tests on 61 crystals, our DFT code and VASP agreed within 0.05 eV on a centre and 1 point on a share nine times in ten, but another choice of orbitals often changes a share by 10 to 60% of itself, and typically moves a centre by 0.1 eV, or by 0.3 for an early metal's d and 0.7 for a metal's p."}, "notes": ["Our DFT code projects the states on free atoms' orbitals, made orthogonal by Löwdin's method, and our own script averages over energy, so counts and shares are approximate.", "A shell's centre is the mean energy of the middle 80% of its filled states, over all its element's atoms, and its marks are the means around their 10% and 90% points. Its count includes its share of the bonds, so a formally empty shell has one too.", "Energies are from the Fermi level, and states are counted down to −12 eV, or −17 for La 5d, In 5s and In 5p. A shell may have gaps between its marks, so its centre is a mean and needn't be a level. Weight in a distant band can pull a mark far out, and the centre too.", "Densities of states are of both spins, and are converged to about 5%, except beside narrow peaks and in dips. Those at the Fermi level are averaged over about 0.1 eV, so beside a steep edge they take in its tail.", "The rest of the states lies in shells that aren't named, such as most elements' outer s, or in no orbital, as between the atoms. Most metals' empty p shells aren't projected on, so their neighbours' counts and shares take in part of that weight.", "The d shell of La is wide enough to take in part of the neighbours' states, so its weight in the filled states and at the Fermi level can be too high.", "The f shell of La is empty in the free atom, so its count is mixed in from other states, and its weight in the filled states and at the Fermi level depends much on the projection.", "These states are calculated without spin–orbit coupling, which would split In 5p."], "caution": "The crystal's structure or ground state is in some doubt; see the notes after the results.", "structure": {"cell": {"a": 6.127, "b": 6.858, "c": 7.308, "alpha": 73.94, "beta": 84.57, "gamma": 88.88}, "sites": [["La", "2i", 0.1534, 0.1644, 0.0679], ["La", "2i", 0.2774, 0.1555, 0.5566], ["La", "2i", 0.3128, 0.6254, 0.1957], ["Ru", "2i", 0.4299, 0.9089, 0.8461], ["In", "2i", 0.2209, 0.6235, 0.6845]], "relaxed_in": "r²SCAN", "starting_structure": "a calculated one from the Alexandria database"}, "values": {"filled_shells": {"La 5d": {"electrons_per_atom": 2.2, "centre_eV": -1.7, "lower_mark_eV": -3.7, "upper_mark_eV": -0.3}, "La 4f": {"electrons_per_atom": 0.2, "centre_eV": -1.52, "lower_mark_eV": -2.8, "upper_mark_eV": -0.2}, "Ru 4d": {"electrons_per_atom": 7.3, "centre_eV": -2.28, "lower_mark_eV": -3.0, "upper_mark_eV": -1.2}, "In 5s": {"electrons_per_atom": 1.2, "centre_eV": -5.42, "lower_mark_eV": -5.8, "upper_mark_eV": -3.6}, "In 5p": {"electrons_per_atom": 2.2, "centre_eV": -1.34, "lower_mark_eV": -2.7, "upper_mark_eV": -0.3}}, "states_at_the_fermi_level_per_eV_per_atom": 0.78, "mean_states_per_eV_per_atom_in_ranges_from_the_fermi_level": {"−1.5 to 0 eV": 0.85, "−0.3 to 0 eV": 0.73, "0 to 0.3 eV": 0.85, "0 to 1.5 eV": 1.06}, "shares_at_the_fermi_level_percent": {"La 5d": 56, "In 5p": 14, "Ru 4d": 10, "La 4f": 6, "In 5s": 1, "the rest": 12}, "states_at_the_fermi_level_per_eV_per_atom_of_its_element": {"La 5d": 0.74, "La 4f": 0.085, "Ru 4d": 0.41, "In 5s": 0.03, "In 5p": 0.56}}, "ground_state": {"method": "r²SCAN", "program": "our DFT code", "energy_above_hull_meV_per_atom": 62, "magnetic_order": "ferromagnetic", "kind_of_order_is_decided_in_this_method": false}, "notes_on_the_results": {"notes": ["Within 1.5 eV of the Fermi level the density of states, per eV and atom and averaged over about 0.1 eV, is highest (1.42) at the upper end of that range. Within 1.5 eV of the Fermi level it is lowest (0.71) at −0.25 eV.", "The remaining notes are on the crystal's structure and ground state.", "The crystal lies 62 meV per atom above another structure of this formula, one from OQMD in space group P6_3/mmc.", "The magnetic order is undecided, since no order with opposed spins was tried. DFT often gives a metal weak moments that the real one lacks, so this one's may not be real."]}, "run_times": {"this_property": ["Our DFT code, r²SCAN single point with density of states, 2 runs (10 atoms, 180 k-points, 1,100-point k-mesh for the density of states, spin-polarised): 5.3 to 6.5 min each on 16 vCPUs."]}}